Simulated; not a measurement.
{"material": "amorphous In₇₀Ge₂₄Zr₆ oxide", "family": "amorphous oxide semiconductors", "design": {"base": "In", "second": "Zr", "second_percent": 6, "third": "Ge", "third_percent": 24, "fourth": null, "fourth_percent": 0}, "nominal_atomic_percent": {"Ge": 9.06, "In": 26.42, "O": 62.26, "Zr": 2.26}, "method": "The learned potential PET-MAD-S 1.6 cooled 6 melts of about 98 atoms (starting temperature 3400 to 3900 K) at 75 to 85 K/ps, with its pressure corrected to DFT's, to 45% of their starting temperature, and then to 300 K in a few ps. r²SCAN+rVV10 then relaxed each glass's atoms and volume at 0 K. Springs kept the hot anions from pairing. So fast a quench leaves more disorder than a real glass has, and the composition may really crystallise or unmix. VASP then calculated the cells in r²SCAN+rVV10 at one k-point, without spin. A cell counts as relaxed if no force is over 0.15 eV/Å. A learned potential proposes how the ions follow a strain or a field, and directions in which it slides are pinned. That can leave one cell's modulus a fifth too high. The moduli are Voigt's averages, an upper bound. Neighbours are counted within 1.32 times the cation's usual distance to its three nearest anions, and their means are over the cations. The mean bond length averages each kind of bond's median. The formation energy is from the elements' crystals and molecules, whose runs had their own cutoff and k-meshes, with no correction. The electrons' responses are plain r²SCAN's. ε∞ is from our DFT code, by perturbation theory on a 3×3×3 mesh, with the cells as VASP had relaxed them. The ions' part of κ is VASP's, with Born charges from a finite field at one k-point. The spectrum is VASP's, of independent electrons on a 3×3×3 mesh, with the empty bands raised by HSE06's shift. Tauc's line is fitted where α is 30,000 to 200,000 per cm, and no gap is given where it ends well below the cells' lowest transitions. The index is at 633 nm, from our DFT code's ε∞, with that spectrum's dispersion.", "check_against_measurements": {"summary": "Against measurements on dense films and bulk glasses of oxides and oxynitrides, this method's mean error, and its root-mean-square error in a change, were: density 1% low and 5% (45 cases); Young's modulus 18% low and 21% (29 cases); index 1% high and 3% (34 cases); dielectric constant κ 3% low and 37% (76 cases); Tauc gap 13% low and 23% (31 cases, and 1 with no value). Over amorphous materials of all sorts, they were 1% high and 2% for 50 bond lengths, and 1% high and 13% for 53 coordination numbers. No formation energy or thermal conductivity was compared. Those cases had ε∞ from VASP's finite field at one k-point, so the index and κ with our DFT code's ε∞ haven't been compared with measurements.", "properties": {"density": {"bar": "met", "least_change_taken_as_resolved": "12%"}, "Young's modulus": {"bar": "missed, with an error in a change of 21% (23% among films), against a bar of 11% and 64% for predicting no change", "least_change_taken_as_resolved": "26%"}, "refractive index": {"bar": "missed, with an error in a change of 4.1% among films, against a bar of 3.5% and 19% for predicting no change", "least_change_taken_as_resolved": "7%"}, "dielectric constant κ": {"bar": "missed, with an error in a change of 37% (45% among films), against a bar of 15% and 90% for predicting no change", "least_change_taken_as_resolved": "57%"}, "mean bond length": {"bar": "missed, with an error in a change of 2.7% among films, against a bar of 2% and 22% for predicting no change", "least_change_taken_as_resolved": "4%"}, "mean coordination number": {"bar": "missed, with an error in a change of 13% (15% among films), against a bar of 10% and 69% for predicting no change", "least_change_taken_as_resolved": "17%"}}}, "density_g_per_cm3": {"mean": 6.215, "standard_error": 0.035, "cells": 6}, "youngs_modulus_gpa": {"mean": 99.072, "standard_error": 3.884, "cells": 6}, "refractive_index": {"mean": 2.068, "standard_error": 0.009, "cells": 4}, "static_dielectric_constant": {"mean": 15.84, "standard_error": 0.522, "cells": 4}, "mean_coordination": {"mean": 5.448, "standard_error": 0.023, "cells": 6}, "mean_bond_length_angstrom": {"mean": 2.087, "standard_error": 0.002, "cells": 6}, "formation_energy_ev_per_atom": {"mean": -1.904, "standard_error": 0.007, "cells": 6}, "reuss_lower_bound_on_youngs_modulus_gpa": 87.525, "neighbours": {"Ge": {"O": {"number": 4.426, "median_distance_angstrom": 1.787}}, "In": {"O": {"number": 5.712, "median_distance_angstrom": 2.161}}, "O": {"Ge": {"number": 0.649, "median_distance_angstrom": 1.787}, "In": {"number": 2.421, "median_distance_angstrom": 2.161}, "Zr": {"number": 0.231, "median_distance_angstrom": 2.162}}, "Zr": {"O": {"number": 6.538, "median_distance_angstrom": 2.162}}}, "notes_on_the_results": {"remarks": ["HSE06's highest filled and lowest empty levels at Γ, which may be a defect's, lie 2.73, 2.85, 2.61, 2.56 eV apart in the cells. It puts the six levels on each side of the gap 1.12 eV further apart, on average, than r²SCAN does.", "No Tauc gap is given, since the fitted line ends below the cells' lowest transitions.", "The cells' own indices are 2.044, 2.074, 2.064, 2.090, and those cells' mean density is 6.199 g/cm³."]}, "run_times": ["r²SCAN response to a field in our DFT code, 4 runs (98 to 101 atoms): 25 to 28 s each on one H100."]}